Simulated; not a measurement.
{"formula": "BaSr2MgSi2O8", "space_group": "P-3m1", "property": "point defect", "of": {"defect": "Al on Si's site"}, "method": {"name": "HSE06 supercell at one k-point, with the atoms held where r²SCAN left them after a search in PBEsol, and corrected for its size", "program": "VASP 6.6.1, with our DFT code for the band gap and the permittivities, and pydefect 0.10.1 for the correction", "known_error": "Only two deep acceptors' levels were checked, which were 0.06 and 0.13 eV deeper than measured."}, "notes": ["Charges from +3 to −1 were calculated, in a supercell of 84 atoms whose images lie 9.5 Å apart. There, at one mean-value k-point, away from Γ, VASP relaxed 19 defect structures with PBEsol, and then, with r²SCAN, the best at each charge that the defect held. A relaxation stops, often at its first step in the second functional, once it is predicted to gain under 4 meV more in the first or 8 meV in the second, and that gain is counted. One that runs out of steps may have up to 50 meV left. The size correction (after Kumagai and Oba) uses a static permittivity of 9.8 to 18.4 by axis.", "The remaining notes are on the crystal's structure and ground state.", "The gap in r²SCAN is typically 20 to 30% too narrow, by our tests."], "caution": "Some of these results are doubtful; see the notes after them.", "structure": {"cell": {"a": 5.495, "c": 7.02}, "sites": [["Ba", "1a", 0, 0, 0], ["Sr", "2d", "1/3", "2/3", 0.3381], ["Mg", "1b", 0, 0, 0.5], ["Si", "2d", "1/3", "2/3", 0.7706], ["O", "2d", "1/3", "2/3", 0.9988], ["O", "6i", 0.1751, 0.8249, 0.6771]], "relaxed_in": "r²SCAN", "starting_structure": "a calculated one from the Materials Project"}, "values": {"stable_charges": null, "transition_levels": null}, "ground_state": {"method": "r²SCAN", "program": "our DFT code", "energy_above_hull_meV_per_atom": 0, "magnetic_order": "none"}, "notes_on_the_results": {"notes": ["VASP then ran HSE06 on four of the defect's structures and on the perfect cell, with the atoms held. Those are the states that were stable in r²SCAN or might become so, and the hybrid hasn't tested any other charge. The valence-band top is the perfect cell's highest level, moved by r²SCAN's step from its k-point to the true top, and the gap of 6.7 eV is HSE06's by our DFT code.", "Its levels in HSE06 aren't settled, since not every run finished soundly.", "Counting from the valence-band top, the study from r²SCAN's energies, in the same gap, has (+1/0) at 0.08 eV; (0/−1) at 1.17 eV.", "These further numbers aren't settled. By HSE06's own states, at +1, 0 and −1, (+1/0) lies 0.43 eV above the valence-band top, and (0/−1) lies 1.03 eV above the valence-band top."]}, "run_times": {"this_property": ["Our DFT code, r²SCAN single point (14 atoms, 72 k-points): 6 s on 4 vCPUs (AMD EPYC).", "Our DFT code, HSE06 single point (14 atoms, 36 k-points): 16 s on 16 vCPUs (AMD EPYC).", "Our DFT code, r²SCAN single point with band energies (14 atoms, 108 k-points, bands at 4 k-points): 10 s on 4 vCPUs (AMD EPYC).", "Our DFT code, r²SCAN DFPT Γ-point phonons, permittivity and Born charges with their ground state (14 atoms, 72 k-points, further k-points of its own for the field's response): 21 s on 16 vCPUs (AMD EPYC).", "pydefect, finite-size charge corrections, 23 runs: 2 to 4 s each on 4 vCPUs, summing to 61 s.", "Its runs, timed or not, include those on the perfect crystal, and the semilocal search for the defect's structures."]}}